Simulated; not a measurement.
{"formula": "BiBO3", "space_group": "P2_1/c", "property": "Seebeck coefficient against doping and temperature", "of": {"carriers": "holes"}, "method": {"name": "Boltzmann equation at a constant relaxation time, on HSE06's bands with spin–orbit coupling, as our own script fitted them to its levels and r²SCAN's", "program": "The DFT code and BoltzTraP2 26.3.1", "known_error": "In our only tests with gaps over 1 eV in r²SCAN, on three oxides and TiCoSb, whose gaps reach 2.2 eV, it fell short of all 14 measured coefficients, typically by a third."}, "notes": ["BoltzTraP2 interpolated the bands from 302 k-points that symmetry leaves distinct, and misses further points near the edges by about 1 meV.", "Each mass is that of one parabolic band with as many holes and the same conductivity or Seebeck coefficient.", "The values without an axis are for grains of all orientations side by side. In so low a symmetry the axes are the conductivity's principal ones, which are found anew at each doping and temperature.", "While one sign of carrier conducts, the coefficient depends on how the relaxation time changes with energy, and not on its length. The second set of values has scattering in proportion to the density of states, which in doped crystals missed measurements by more, nearly always falling short, and sometimes had the wrong sign.", "The highest power factor is sought among the dopings of 10¹⁷ to 10²¹ per cm³ that give the coefficient the carriers' own sign, and leave the Fermi level within 0.5 eV of the gap.", "Doping only moves the Fermi level in the static crystal's bands, which is crude at 10²¹ per cm³. Phonon drag and polarons are left out, and whether the crystal can be so doped or so heated isn't calculated.", "The remaining notes are on the crystal's structure and ground state.", "With spin–orbit coupling a gap in r²SCAN is usually too narrow, so it needn't be nearer the real one than the gap without."], "values": {"net_doping_per_cm3": [1e+18, 1e+19, 1e+20, 1e+21], "seebeck_coefficient_microvolt_per_K": {"300 K": [508, 312, 137, 46], "600 K": [608, 411, 222, 88], "900 K": [672, 474, 281, 120]}, "seebeck_coefficient_with_scattering_by_density_of_states_microvolt_per_K": {"300 K": [451, 256, 88, 10], "600 K": [541, 344, 156, 27], "900 K": [597, 399, 206, 50]}, "seebeck_coefficient_by_axis_microvolt_per_K": {"best conducting": {"300 K": [507, 311, 135, 42], "600 K": [604, 406, 217, 76], "900 K": [662, 464, 270, 104]}, "second": {"300 K": [512, 316, 141, 53], "600 K": [617, 420, 232, 102], "900 K": [687, 489, 297, 137]}, "third": {"300 K": [504, 308, 133, 48], "600 K": [606, 409, 222, 96], "900 K": [676, 478, 287, 133]}}, "conductivity_over_relaxation_time_1e18_per_ohm_m_s": {"300 K": [0.026, 0.26, 2.4, 17], "600 K": [0.022, 0.22, 2.1, 16], "900 K": [0.019, 0.19, 1.9, 15]}, "conductivity_over_relaxation_time_by_axis_1e18_per_ohm_m_s": {"best conducting": {"300 K": [0.043, 0.43, 4.0, 26], "600 K": [0.036, 0.36, 3.4, 25], "900 K": [0.03, 0.3, 2.9, 22]}, "second": {"300 K": [0.021, 0.21, 2.0, 16], "600 K": [0.019, 0.19, 1.9, 16], "900 K": [0.017, 0.17, 1.7, 15]}, "third": {"300 K": [0.014, 0.14, 1.2, 8.5], "600 K": [0.011, 0.11, 1.1, 8.3], "900 K": [0.0099, 0.099, 0.96, 8.0]}}, "fermi_level_below_the_valence_band_top_eV": {"300 K": [-0.09, -0.03, 0.06, 0.25], "600 K": [-0.24, -0.12, 0.02, 0.23], "900 K": [-0.41, -0.23, -0.05, 0.2]}, "conductivity_mass_in_electron_masses": {"300 K": [1.1, 1.1, 1.2, 1.7], "600 K": [1.3, 1.3, 1.3, 1.7], "900 K": [1.5, 1.5, 1.5, 1.9]}, "seebeck_mass_in_electron_masses": {"300 K": [1.1, 1.1, 1.2, 1.6], "600 K": [1.2, 1.2, 1.3, 1.5], "900 K": [1.3, 1.3, 1.4, 1.5]}, "highest_power_factor_over_relaxation_time_1e10_W_per_m_K2_s": {"300 K": 4.5, "600 K": 13, "900 K": 22}, "doping_at_that_power_factor_per_cm3": {"300 K": 1e+20, "600 K": 5e+20, "900 K": 7e+20}, "seebeck_coefficient_at_that_power_factor_microvolt_per_K": {"300 K": 137, "600 K": 116, "900 K": 143}, "gap_of_these_bands_eV": 3.94}, "structure": {"cell": {"a": 6.616, "b": 5.052, "c": 8.321, "beta": 109.25}, "sites": [["Bi", "4e", 0.2414, 0.2395, 0.1237], ["B", "4e", 0.2895, 0.7472, 0.8878], ["O", "4e", 0.1651, 0.6229, 0.4663], ["O", "4e", 0.2614, 0.0223, 0.363], ["O", "4e", 0.4296, 0.615, 0.3281]], "relaxed_in": "r²SCAN", "starting_structure": "a measured one from the Crystallography Open Database"}, "ground_state": {"method": "r²SCAN", "program": "dft", "energy_above_hull_meV_per_atom": 0, "magnetic_order": "none"}, "notes_on_the_results": {"notes": ["The bands are r²SCAN's, corrected by a fit to HSE06's own levels at 38 k-points. Near the edges the fit misses a point that is left out of it by about 2 meV, on average.", "The bands have a gap of 3.94 eV, against a gap of 3.23 eV in r²SCAN with spin–orbit coupling.", "Within 0.3 eV of their top, the valence bands have maxima at the zone-boundary point k = (0.5, 0, 0) (one valley). Here k is in the reciprocal axes of the conventional cell. Valleys with a barrier of under 15 meV between them count as one.", "The remaining notes are on the crystal's structure and ground state.", "Without spin–orbit coupling, a wide gap in r²SCAN of an oxide of Bi is typically within about 10% of the measured edge of absorption."]}, "run_times": {"this_property": ["r²SCAN+SOC single point with band energies, 8 runs (20 atoms, 36 k-points): from 11 s (bands at 8 k-points) to 39 s (bands at 81 k-points) on 16 vCPUs (AMD EPYC), summing to 3.3 min.", "Gaussian-process model of a hybrid's correction to the bands, 3 runs: 2 s each on 4 vCPUs (Intel Xeon), summing to 6 s.", "HSE06+SOC single point with band energies, 2 runs (20 atoms, 18 k-points, light settings): 1.7 min (bands at 12 k-points) and 2.5 min (bands at 18 k-points) on 16 vCPUs (AMD EPYC).", "BoltzTraP2, band interpolation and Boltzmann transport (20 atoms, 8 bands, 302 irreducible k-points): 4 s on 4 vCPUs (Intel Xeon).", "BoltzTraP2, band interpolation and search for valleys (20 atoms, 8 bands, 302 irreducible k-points): 3 s on 4 vCPUs (Intel Xeon).", "Together these used 2.0 vCPU-hours."]}}